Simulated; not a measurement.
{"formula": "Ti5Ni4Ir", "space_group": "P4/mmm", "property": "optical response and colour of a metal", "method": {"name": "r²SCAN", "program": "dft", "known_error": "In our tests on 21 metals, its reflectance near 633 nm missed the measured one by 4 percentage points in the median, but by 19 to 28 in copper, TiN and AuAl₂, and in an earlier test by 38 in VN."}, "notes": ["The spectrum is that of independent particles, without local fields or spin–orbit coupling. The free electrons' damping isn't calculated, but taken as 0.1 eV. The transitions between bands are smeared by 0.1 eV, and their lifetimes, which would smooth peaks and dips, are left out.", "A reflectance is a flat surface's at normal incidence, and the colour is that of its mirror reflection in daylight. They and ε are means over polarisations. The film is free-standing and has that mean ε, and the sunlight is AM1.5G. The sphere is far smaller than the wavelength, and a value for a range is a mean over photon energy. The dip is the lowest clear local minimum from 390 to 750 nm, and its place is only rough.", "These are the figures of the magnetic order that is given, and can change much with that order. The plasma energy and colour can be far off if the moments are false.", "The lowest plasmon is taken as the first energy at which ε₁ rises through zero with an ε₂ under 2, or under 5 if that zero is sharp. The strongest peak of energy loss can lie far higher. Over 8 eV ε₁ often grazes zero, so the plasmon can be many eV wide, and another zero could have counted. Its energy hasn't been tested against measurement.", "The remaining notes are on the crystal's structure and ground state.", "r²SCAN can give a metal moments that are too large, or that the real one lacks, and can choose the wrong order."], "caution": "The crystal's structure or ground state is in some doubt; see the notes after the results.", "structure": {"cell": {"a": 2.963, "c": 15.661}, "sites": [["Ti", "1a", 0, 0, 0], ["Ti", "2g", 0, 0, 0.1976], ["Ti", "2g", 0, 0, 0.3932], ["Ni", "2h", 0.5, 0.5, 0.089], ["Ni", "2h", 0.5, 0.5, 0.3059], ["Ir", "1d", 0.5, 0.5, 0.5]], "relaxed_in": "r²SCAN", "starting_structure": "a calculated one from the Alexandria database"}, "values": {"unscreened_plasma_energy_of_free_electrons_eV": 3.79, "least_unscreened_plasma_energy_over_polarisations_eV": 1.3, "polarisation_of_plasmon_and_onset": "across c", "lowest_plasmon_eV": 14.66, "interband_onset_eV": null, "reflectance_percent": {"450 nm": 50, "550 nm": 42, "633 nm": 39, "650 nm": 41}, "permittivity_at_633_nm": {"ε1": 4.4, "ε2": 11}, "dip_in_reflectance": {"wavelength_nm": 610, "reflectance_percent": 38}, "interband_ε2": {"0.5 eV": 90, "0.75 eV": 64, "1 eV": 36, "1.25 eV": 22, "1.5 eV": 17, "2 eV": 11, "3 eV": 23, "5 eV": 12}, "colour_CIELAB": {"L*": 71, "a*": -1, "b*": -9, "C*": 9}, "sunlight_absorbed_by_an_opaque_piece_percent": 44, "daylight_through_a_10_nm_film_percent": 31, "width_of_hyperbolic_range_eV": 0.0, "absorption_of_a_small_sphere_in_water_um2_per_um3": {"400 to 700 nm": 11, "700 to 1350 nm": 7.0}, "mean_interband_ε2_from_800_to_2500_nm": 42}, "ground_state": {"method": "r²SCAN", "program": "dft", "energy_above_hull_meV_per_atom": 67, "magnetic_order": "antiferromagnetic", "kind_of_order_is_decided_in_this_method": false}, "notes_on_the_results": {"notes": ["The free electrons' plasma energy is 3.79 eV (4.5 across c and 1.3 along c). The plasmon is given for light polarised across c, where the crystal conducts best. That polarisation's ε₁ first rises through zero at 1.65 eV, but with an ε₂ of 15 that is too damped to count as a plasmon. The lowest zero that is sharp, or has little loss, is the plasmon at 14.66 eV.", "Up to 8 eV, the mean ε₂ of the transitions between bands has a local peak of 23 at 3.0 eV. For light polarised across c, the ε₂ of the transitions between bands is already over 1 at 0.3 eV, the lowest energy that is looked at, so no onset is given. A clear window, in which it stays under 1 just above the plasmon, is looked for only where the plasmon lies under 5 eV.", "At 633 nm, depending on the polarisation, it reflects 41% across c and 36% along c, a contrast of 5 points.", "Between 0.5 and 5 eV, a small sphere of it in water absorbs with its most prominent peak at 1.81 eV, where its cross-section for each volume is 14 μm² per μm³ and ε is −1.3 + 9.8i for the polarisation that absorbs most. By 5 eV that cross-section has risen further, to 38. The sphere's plasmon needs ε₁ near −3.5 and a small ε₂.", "From 0.3 eV, the lowest energy that is looked at, to 0.72 eV, ε₁ is negative for one polarisation and positive for another, and that is the widest of several such stretches. But to count as hyperbolic it has to be larger in size than ε₂ in both, and no such range is 0.05 eV wide. Within that stretch it comes nearest at 0.30 eV, where ε is −181 + 186i across c and 97 + 121i along c.", "The remaining notes are on the crystal's structure and ground state.", "The magnetic order is undecided, since the lowest states are too close to rank with confidence."]}, "run_times": {"this_property": ["r²SCAN single point with independent-particle optics (10 atoms, 676 k-points, 338-point k-mesh for the optics, 171 bands, k·p interpolation between the k-points, spin-polarised): 1.7 min on 16 vCPUs (AMD EPYC)."]}}